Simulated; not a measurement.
{"formula": "Ba3Mg2Au4Zn2", "space_group": "P-3m1", "property": "Mössbauer parameters", "of": {"nucleus": "197Au"}, "method": {"name": "r²SCAN", "program": "dft", "known_error": "Those of linear gold(I) were 11 to 38% too small, and those of square-planar gold(III) up to 1.9 mm/s off, most of all where the measured one is near zero."}, "notes": ["Spin–orbit coupling is left out, which can move the gradients at and beside Au. In our tests it moved some heavy elements' by next to nothing, and Bi's in Bi₂Se₃ by over half.", "The line was fitted to shifts from −1.47 to +2.45 mm/s, so one outside that range may be further off."], "caution": "Some of these results are doubtful; see the notes after them.", "structure": {"cell": {"a": 4.6, "c": 16.833}, "sites": [["Ba", "1a", 0, 0, 0], ["Ba", "2c", 0, 0, 0.2719], ["Mg", "2d", "1/3", "2/3", 0.4425], ["Au", "2d", "1/3", "2/3", 0.1349], ["Au", "2d", "1/3", "2/3", 0.6033], ["Zn", "2d", "1/3", "2/3", 0.8645]], "relaxed_in": "r²SCAN", "starting_structure": "a calculated one from the Alexandria database"}, "values": {"sites": {"Au1": {"isomer_shift_mm_per_s": null, "quadrupole_splitting_mm_per_s": 3.02, "Vzz_1e21_V_per_m2": 28.5, "asymmetry": 0, "Vzz_axis": "along c"}, "Au2": {"isomer_shift_mm_per_s": null, "quadrupole_splitting_mm_per_s": 0.53, "Vzz_1e21_V_per_m2": 5.02, "asymmetry": 0, "Vzz_axis": "along c (towards a neighbouring Mg)"}}}, "ground_state": {"method": "r²SCAN", "program": "dft", "energy_above_hull_meV_per_atom": 49, "magnetic_order": "none"}, "notes_on_the_results": {"notes": ["The parameters are for atoms at rest. Velocities are for the γ ray of 77.3 keV. The splitting has the sign of eQVzz, for the ground level's tabulated quadrupole moment Q of +547 mb (Stone, IAEA, INDC(NDS)-0833, 2021). A site's number counts its element's sites in the structure's order.", "At Au1 the isomer shift comes out as +5.93 mm/s.", "At Au2 the isomer shift comes out as +7.47 mm/s.", "At Au2, a coarser mesh of k-points changes the quadrupole splitting by 0.03 mm/s.", "By Löwdin's projections in the DFT code, Au1's d orbitals hold 9.74 electrons, and dxy + dx²−y² − (dxz + dyz)/2 − dz² is 0.00, with z along the axis of Vzz; Au2's d orbitals hold 9.81 electrons, and dxy + dx²−y² − (dxz + dyz)/2 − dz² is +0.01, with z along the axis of Vzz. These counts move charge from anions to cations, so they compare only between sites with like neighbours, and to about 0.03 electron. A positive imbalance makes Vzz more positive, but uneven p orbitals, which aren't counted, often outweigh it.", "The isomer shift is against a source in Pt, from the density at the nucleus by a straight line that is fitted to the measured shifts of 12 sites. It misses those by nearly a fifth of their range, so the shift isn't given as a value."]}, "run_times": {"this_property": ["r²SCAN single point with electric field gradients (11 atoms, 784 k-points): 33 s on 4 vCPUs (AMD EPYC).", "r²SCAN single point with electric field gradients on a coarser k-mesh as a check (11 atoms, 363 k-points): 36 s on 4 vCPUs (Intel Xeon).", "r²SCAN single point (11 atoms, 363 k-points): 36 s on 4 vCPUs (AMD EPYC).", "Together these used 7.0 vCPU-minutes."]}}